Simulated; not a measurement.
{"formula": "MgZnTe2", "space_group": "P-4m2", "property": "point defect", "of": {"defect": "interstitial H"}, "method": {"name": "DD-RSH-CAM supercell at one k-point, with the atoms held where r²SCAN+rVV10 left them after a search in PBEsol, and corrected for its size", "program": "VASP 6.6.1, with our DFT code for the band gap and the permittivities, and pydefect 0.10.1 for the correction", "known_error": "Hydrogen's levels were 0.13 eV from measured ones on average in eight semiconductors."}, "notes": ["Charges from +1 to −1 were calculated, in a supercell of 48 atoms whose images lie 11.7 Å apart. There, at one mean-value k-point, away from Γ, VASP relaxed ten defect structures with PBEsol, and then, with r²SCAN+rVV10, the best at each charge that the defect held. A relaxation stops, often at its first step in the second functional, once it is predicted to gain under 4 meV more in the first or 8 meV in the second, and that gain is counted. One that runs out of steps may have up to 50 meV left. The size correction (after Kumagai and Oba) uses a static permittivity of 8.6 to 8.8 by axis.", "VASP then ran DD-RSH-CAM on four of the defect's structures and on the perfect cell, with the atoms held. Those are the states that were stable in r²SCAN or might become so, and the hybrid hasn't tested any other charge. The valence-band top is the perfect cell's highest level, moved by r²SCAN's step from its k-point to the true top, and the gap of 3.1 eV is DD-RSH-CAM's by our DFT code. These values leave out spin–orbit coupling, which narrows the ground state's gap by 0.26 eV. DD-RSH-CAM's share of exact exchange falls from 100% at short range to 16% at long range, which is the inverse of the crystal's electronic permittivity, and is half way between at 0.4 Å.", "Only its likeliest places were calculated, so a lower one may have been missed. Only the nearest neighbours are listed, so longer bonds may be left out.", "The remaining notes are on the crystal's structure and ground state.", "The gap in r²SCAN+rVV10 is typically 20 to 30% too narrow, by our tests.", "With spin–orbit coupling a gap in r²SCAN+rVV10 is usually too narrow, so it needn't be nearer the real one than the gap without."], "caution": "The crystal's structure or ground state is in some doubt; see the notes after the results.", "structure": {"cell": {"a": 4.409, "c": 6.319}, "sites": [["Mg", "1a", 0, 0, 0], ["Zn", "1c", 0.5, 0.5, 0.5], ["Te", "2g", 0, 0.5, 0.2651]], "relaxed_in": "r²SCAN+rVV10", "starting_structure": "a calculated one, made by putting other elements into a structure from the Materials Project or the Crystallography Open Database and relaxing it with the learned potential PET-OMat"}, "values": {"host_band_gap_eV": 3.12, "stable_charges": [1, -1], "transition_levels": [{"charges": "+1/-1", "above_valence_band_eV": 1.46, "below_conduction_band_eV": 1.66}]}, "ground_state": {"method": "r²SCAN+rVV10", "program": "our DFT code", "energy_above_hull_meV_per_atom": 21, "magnetic_order": "none"}, "notes_on_the_results": {"notes": ["As the Fermi level rises through the gap, the defect's charge goes from +1 to −1. (+1/−1) lies 1.46 eV above the valence-band top and 1.66 eV below the conduction-band bottom. It takes more than one electron at once (negative U), and there the charge 0 lies 0.61 eV higher.", "Counting from the valence-band top, the study from r²SCAN+rVV10's energies, in HSE06's gap of 2.5 eV, has (+1/−1) at 1.14 eV. That puts (+1/−1) 1.41 eV below HSE06's conduction-band bottom.", "At a charge of +1, it has 1 Te at 1.71 Å and 1 Zn at 2.06 Å. At a charge of −1, it has 1 Zn at 1.68 Å and 2 Mg at 2.17 Å, and one Zn atom has moved 1.3 Å towards it.", "The remaining notes are on the crystal's structure and ground state.", "Another structure of this formula, one from Alexandria in space group I-42d, lies 6 meV per atom below the crystal."]}, "run_times": {"this_property": ["Our DFT code, r²SCAN DFPT permittivity and Born charges with their ground state (4 atoms, 108 k-points, 500-point k-mesh for the density and further k-points of its own for the field's response): 49 s on 4 vCPUs (Intel Xeon 6975P-C).", "Our DFT code, RPA@r²SCAN dielectric matrix at one q-point with its ground state (4 atoms, 4 k-points, 1,103 empty bands, 150 eV screening cutoff): 10 s on 16 vCPUs (Intel Xeon).", "Our DFT code, DD-RSH-CAM single point (4 atoms, 72 k-points): 20 s on 16 vCPUs (Intel Xeon).", "Our DFT code, DD-RSH-CAM's screened stand-in single point with band energies (4 atoms, 72 k-points, bands at 2 k-points): 22 s on 16 vCPUs (AMD EPYC).", "Our DFT code, r²SCAN single point, 2 runs (4 atoms): 5 s (72 k-points) and 7 s (294 k-points) on 4 vCPUs (AMD EPYC).", "Our DFT code, r²SCAN single point with band energies, 2 runs (4 atoms, 72 k-points): 5 s (bands at 10 k-points) and 9 s (bands at 63 k-points) on 4 vCPUs (AMD EPYC).", "Our DFT code, HSE06 single point with band energies (4 atoms, 72 k-points, bands at 2 k-points): 29 s on 16 vCPUs (AMD EPYC).", "Our DFT code, r²SCAN single point with band energies (4 atoms, 245 k-points, bands at 4 k-points): 4 s on 4 vCPUs (Intel Xeon 6975P-C).", "Our DFT code, r²SCAN DFPT Γ-point phonons, permittivity and Born charges with their ground state (4 atoms, 108 k-points, 256-point k-mesh for the density and further k-points of its own for the field's response): 42 s on 4 vCPUs (Intel Xeon 6975P-C).", "pydefect, finite-size charge corrections, 19 runs: 2 to 3 s each on 4 vCPUs (AMD EPYC), summing to 51 s.", "Its runs, timed or not, include those on the perfect crystal, and the semilocal search for the defect's structures."]}}